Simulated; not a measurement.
{"formula": "Mg8Pd2Bi", "space_group": "C2/m", "property": "optical response and colour of a metal", "method": {"name": "r²SCAN", "program": "dft", "known_error": "In our tests on 21 metals, its reflectance near 633 nm missed the measured one by 4 percentage points in the median, but by 19 to 28 in copper, TiN and AuAl₂, and in an earlier test by 38 in VN."}, "notes": ["The spectrum is that of independent particles, without local fields or spin–orbit coupling. The free electrons' damping isn't calculated, but taken as 0.1 eV. The transitions between bands are smeared by 0.1 eV, and their lifetimes, which would smooth peaks and dips, are left out.", "A reflectance is a flat surface's at normal incidence, and the colour is that of its mirror reflection in daylight. They and ε are means over polarisations. The film is free-standing and has that mean ε, and the sunlight is AM1.5G. The sphere is far smaller than the wavelength, and a value for a range is a mean over photon energy.", "The lowest plasmon is taken as the first energy at which ε₁ rises through zero with an ε₂ under 2, or under 5 if that zero is sharp. The strongest peak of energy loss can lie far higher. Over 8 eV ε₁ often grazes zero, so the plasmon can be many eV wide, and another zero could have counted. Its energy hasn't been tested against measurement."], "structure": {"cell": {"a": 16.217, "b": 4.384, "c": 6.993, "beta": 111.84}, "sites": [["Mg", "4i", 0.1027, 0, 0.478], ["Mg", "4i", 0.1815, 0, 0.9461], ["Mg", "4i", 0.3011, 0, 0.693], ["Mg", "4i", 0.4676, 0, 0.2624], ["Pd", "4i", 0.3157, 0, 0.3194], ["Bi", "2a", 0, 0, 0]], "relaxed_in": "r²SCAN", "starting_structure": "a calculated one from the Alexandria database"}, "values": {"unscreened_plasma_energy_of_free_electrons_eV": 4.8, "least_unscreened_plasma_energy_over_polarisations_eV": 4.34, "polarisation_of_plasmon_and_onset": "in the direction in which the crystal conducts best", "lowest_plasmon_eV": 11.65, "interband_onset_eV": null, "reflectance_percent": {"450 nm": 68, "550 nm": 71, "633 nm": 71, "650 nm": 71}, "permittivity_at_633_nm": {"ε1": -16, "ε2": 21}, "interband_ε2": {"0.5 eV": 86, "0.75 eV": 53, "1 eV": 43, "1.25 eV": 34, "1.5 eV": 28, "2 eV": 20, "3 eV": 7.8, "5 eV": 3.6}, "plasmonic_quality_−ε1/ε2_at_633_nm": 0.74, "colour_CIELAB": {"L*": 87, "a*": -1, "b*": 2, "C*": 3}, "sunlight_absorbed_by_an_opaque_piece_percent": 28, "daylight_through_a_10_nm_film_percent": 23, "width_of_hyperbolic_range_eV": 0.0, "absorption_of_a_small_sphere_in_water_um2_per_um3": {"400 to 700 nm": 17, "700 to 1350 nm": 3.9}, "mean_interband_ε2_from_800_to_2500_nm": 45}, "ground_state": {"method": "r²SCAN", "program": "dft", "energy_above_hull_meV_per_atom": 42, "magnetic_order": "none"}, "notes_on_the_results": {"notes": ["The free electrons' plasma energy is 4.80 eV (5.3 along b, 4.8 at 33° from a and 4.3 at 11° from c). The plasmon is given for light polarised in the direction in which the crystal conducts best. With the transitions between bands, the lowest plasmon lies at 11.65 eV, where that polarisation's ε₁ rises through zero and ε₂, with the free electrons' part, is 0.62.", "For light polarised in the direction in which the crystal conducts best, the ε₂ of the transitions between bands is already over 1 at 0.3 eV, the lowest energy that is looked at, so no onset is given. A clear window, in which it stays under 1 just above the plasmon, is looked for only where the plasmon lies under 5 eV.", "At 633 nm, depending on the polarisation, the reflectance runs from 70 to 73%, a contrast of 3 points.", "The absorption of a small sphere of it in water has no strong, clear peak between 0.5 and 5 eV, but rises to 147 μm² per μm³ by 5 eV. The sphere's plasmon needs ε₁ near −3.5 and a small ε₂.", "The remaining notes are on the crystal's structure and ground state.", "The crystal's relaxation began in space group Cm with 11 atoms in the primitive cell, and ended within 0.03 Å of the higher symmetry of space group C2/m."]}, "run_times": {"this_property": ["r²SCAN single point with independent-particle optics (11 atoms, 300 k-points, 144 bands, k·p interpolation between the k-points): 71 s on 16 vCPUs (AMD EPYC)."]}}